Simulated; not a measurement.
{"formula": "Ba2Cu2CoAmO7", "space_group": "Pmmm", "property": "relaxed structure and formation energy", "method": {"name": "r²SCAN+U (U = 2.3 eV on Co)", "program": "dft", "known_error": "On oxides and halides with a U in our tests, it missed measured formation enthalpies by 0.03 eV per atom and volumes by 1% on average."}, "notes": ["DFT took every step of the relaxation. No distortion of lower symmetry was looked for, except any that an order of spins or orbitals brings, so the crystal may be unstable against one.", "The values with spin–orbit coupling rest on a further run, with no atom moved and the spins started along c. All the others leave it out. With Pa to Cm we haven't tested the coupling's effect on the formation energy against measurement, and it can differ much between functionals and between programs.", "The hull is built from a list of measured and predicted phases of these elements, in the same method. Most of those were relaxed by a learned potential and then loosely by DFT, which in a few left the potential's cell as it was.", "The energies of the metals with a U, and of O₂, F₂ and Cl₂, each have a shift that is fitted to measured formation enthalpies.", "The density takes Am's mass number as 243.", "The states at the Fermi level are averaged over about 0.1 eV.", "A label such as O1 counts that element's sites, in the structure's order.", "Our list of phases has no other structure of this formula, so none was compared.", "Nearly all the compounds of Am from which the hull is built are copies of like elements' compounds, so a missing competing phase is likelier than usual.", "r²SCAN binds monovalent Cu in oxides too weakly against divalent Cu and the metal, by about 0.1 eV for each Cu atom in our test against measurement. So it makes Cu₂O unstable against CuO and Cu, though the real one is stable.", "A partly filled 5f shell has several states in r²SCAN, and a calculation can end in one that is up to 0.1 eV per atom above the lowest, with another gap and another ranking of the magnetic orders. In our tests against measurement, r²SCAN bound trivalent americium too weakly, by about 0.8 eV for each Am atom, and tetravalent by 0.4. So it can make americium divalent where it really isn't.", "The moments on americium are the spins alone, without the orbital moment. In trivalent americium, the usual kind, the orbital moment cancels the spin, so americium may really have no moment.", "Americium has no stable isotope, so this crystal is radioactive.", "r²SCAN puts the filled 5f levels of americium too high and the empty ones too low, which can close a gap, and then makes its magnetic order unreliable.", "r²SCAN+U can choose the wrong magnetic order, or give one to a crystal that really has none."], "caution": "Some of these results are doubtful; see the notes after them.", "structure": {"cell": {"a": 3.836, "b": 3.929, "c": 11.687}, "sites": [["Ba", "2q", 0, 0, 0.1814], ["Cu", "2t", 0.5, 0.5, 0.3572], ["Co", "1f", 0.5, 0.5, 0], ["Am", "1c", 0, 0, 0.5], ["O", "1b", 0.5, 0, 0], ["O", "2r", 0, 0.5, 0.376], ["O", "2s", 0.5, 0, 0.377], ["O", "2t", 0.5, 0.5, 0.1566]], "relaxed_in": "r²SCAN+U (U = 2.3 eV on Co)", "before_relaxation": {"source": "a guess, made by putting other elements into another crystal's structure, with its cell estimated from like compounds, by learned potentials and a fit to DFT's volumes", "space_group": "Pmmm", "cell": {"a": 3.862, "b": 3.879, "c": 11.844}, "sites": [["Ba", "2q", 0, 0, 0.1861], ["Cu", "2t", 0.5, 0.5, 0.3605], ["Co", "1f", 0.5, 0.5, 0], ["Am", "1c", 0, 0, 0.5], ["O", "1b", 0.5, 0, 0], ["O", "2r", 0, 0.5, 0.3727], ["O", "2s", 0.5, 0, 0.373], ["O", "2t", 0.5, 0.5, 0.1503]]}}, "values": {"formation_energy_eV_per_atom": -2.092, "energy_above_hull_meV_per_atom": 47, "band_gap_eV": 0.0, "states_at_fermi_level_per_eV_per_atom": 0.25, "unenhanced_sommerfeld_coefficient_mJ_per_K2_per_mol_of_atoms": 0.58, "density_g_per_cm3": 7.69, "volume_Å3_per_atom": 13.55, "magnetic_order": "ferromagnetic", "kind_of_order_is_decided_in_this_method": false, "net_moment_μB_per_formula_unit": 7.38, "formation_energy_with_spin_orbit_eV_per_atom": -2.113, "band_gap_with_spin_orbit_eV": 0.0, "states_at_fermi_level_with_spin_orbit_per_eV_per_atom": 0.24, "dimensions_of_bonding": 3, "is_polar": false, "nearest_neighbours_Å": {"Co–O": 1.83, "Cu–O": 1.93, "Am–O": 2.4, "Ba–O": 2.76}, "neighbours": {"Ba": "10 O at 2.76 to 3.01 Å", "Cu": "5 O (2 at 1.93, 2 at 1.98 and 1 at 2.35 Å) [CuO₅ square pyramid]", "Co": "4 O (2 at 1.83 and 2 at 1.96 Å) [CoO₄ square]", "Am": "8 O (4 at 2.40 and 4 at 2.44 Å) [AmO₈ cube]", "O1": "2 Co at 1.96 Å (180° apart) and 4 Ba at 2.86 Å", "O2 and O3": "2 Cu at 1.93 to 1.98 Å (167° apart), 2 Am at 2.40 to 2.44 Å and 2 Ba at 2.98 to 3.01 Å", "O4": "1 Co at 1.83 Å, 1 Cu at 2.35 Å (Co–O–Cu 180°) and 4 Ba at 2.76 Å"}, "shortest_distances_of_other_pairs_Å": {"Cu–Am": 3.21, "Cu–Cu": 3.34, "Ba–Cu": 3.43, "Ba–Co": 3.47, "Ba–Am": 3.72, "Ba–Ba": 3.84, "Co–Co": 3.84, "Am–Am": 3.84}, "lowest_mixture_of_other_formulas": [{"formula": "BaAmO3", "space_group": "R-3c", "share_of_atoms": 0.385, "formation_energy_eV_per_atom": -3.169, "structure_is_by_analogy": true}, {"formula": "BaCuO2", "space_group": "Cmcm", "share_of_atoms": 0.308, "formation_energy_eV_per_atom": -1.938, "structure_is_from": "the Materials Project"}, {"formula": "CuCoO2", "space_group": "R-3m", "share_of_atoms": 0.308, "formation_energy_eV_per_atom": -1.051, "structure_is_from": "the Materials Project"}], "energy_above_that_mixture_meV_per_atom": 47}, "notes_on_the_results": {"notes": ["One compound that might be among its lowest competing phases, Cu₅Co₁₉O₃₂ (structure by analogy, space group R3m, with 56 atoms in its primitive cell), went uncalculated, so the energy above the hull may be too low.", "Through its 10 O, Ba shares faces with 4 Ba, 4 Cu and 1 Am, edges with 1 Ba and 4 Co, and corners with 6 Ba and 4 Am. Through its 5 O, Cu shares faces with 4 Ba, edges with 4 Am, and corners with 4 Cu (Cu–O–Cu 167°) and 1 Co. Through its 4 O, Co shares edges with 8 Ba, and corners with 2 Cu and 2 Co (Co–O–Co 180°). Through its 8 O, Am shares faces with 2 Ba, edges with 8 Cu and 4 Am, and corners with 8 Ba.", "The formation energy is relative to bcc Ba, fcc Cu, Co's fitted energy, distorted double hcp Am (antiferromagnetic in r²SCAN, unlike the real metal) and O₂'s fitted energy.", "The relaxed crystal is itself among the listed phases, one built by analogy with a form of Ba₂EuCu₂CoO₇.", "The magnetic order is undecided, since the lowest states are too close to rank with confidence.", "Occupations of the d shells' natural orbitals, out of 1 for each spin, with U = 2.3 eV on Co: Co, majority 1.00 × 3, 0.96, 0.75 and minority 0.99, 0.93, 0.34, 0.14, 0.12.", "The electrons with a U may settle in several states, and this is the lowest that a search found in this cell. The orbitals with a U have less symmetry than the starting structure, and the atoms were free to follow.", "The crystal comes out as a metal with its U, which suits insulators: a U favours moments, and an order of charges or orbitals that would open a gap can be missed."]}, "run_times": {"relaxation_and_ground_state": ["r²SCAN+U single point, 15 runs (13 atoms, spin-polarised): from 29 s (32 k-points, light settings) to 8.4 min (50 k-points) on 4 vCPUs (Intel Xeon), summing to 25 min.", "r²SCAN+U single point, 13 runs (26 atoms, 56 k-points, spin-polarised, light settings): 15 to 77 s each on 16 vCPUs, summing to 8.4 min.", "r²SCAN+U search for the lowest filling of the orbitals, 2 runs (13 atoms, 18 k-points, spin-polarised, light settings): 25 s to 4.2 min each on 4 vCPUs (Intel Xeon).", "r²SCAN+U relaxation, 8 runs (spin-polarised): from 1.9 min (13 atoms, 200 k-points, 8 steps) to 29 min (26 atoms, 324 k-points, 6 steps) on 16 vCPUs, summing to 88 min.", "r²SCAN+U single point with band energies (13 atoms, 648 k-points, bands at 347 k-points, spin-polarised): 3.0 min on 16 vCPUs (Intel Xeon).", "r²SCAN+U single point with density of states (13 atoms, 120 k-points, 960-point k-mesh for the density of states, spin-polarised): 87 s on 16 vCPUs (Intel Xeon).", "r²SCAN+U+SOC single point with density of states (13 atoms, 120 k-points, 960-point k-mesh for the density of states): 11 min on 16 vCPUs (Intel Xeon).", "Together these used 32 vCPU-hours."]}}